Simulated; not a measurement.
{"formula": "Rb3CaPb2Cl9", "space_group": "P-3m1", "property": "refractive index and optical absorption", "method": {"name": "r²SCAN+rVV10 by independent particles, moved to HSE06's gap, without excitons, local fields, phonons or spin–orbit coupling", "program": "dft", "known_error": "In our tests on 54 crystals with direct gaps over 1.2 eV, it missed the refractive index measured below the gap by 3% on average, while Abbe numbers were about a quarter too high, and absorption near the edge was often only half the measured."}, "notes": ["If p, d or f levels of Pb form a band edge, spin–orbit coupling mixes them, which can shrink the spread between polarisations.", "The onsets share the error of HSE06's gap. In our tests on ten halides of Tl or Pb, HSE06 without spin–orbit coupling missed the measured gap by 0.3 eV on average, either way.", "In our tests on five halides of Tl or Pb, HSE06's gap with the coupling was 0.4 to 1.0 eV narrower than the measured one.", "The remaining notes are on the crystal's structure and ground state.", "Without spin–orbit coupling, the gap in r²SCAN+rVV10 of a halide of Tl or Pb is typically about 10% too narrow.", "With spin–orbit coupling a gap in r²SCAN+rVV10 is usually too narrow, so it needn't be nearer the real one than the gap without."], "caution": "Some of these results are doubtful; see the notes after them.", "values": {"refractive_index_at_long_wavelengths": 1.77, "electronic_permittivity": 3.13, "refractive_index_at_589_nm": 1.82, "birefringence_at_long_wavelengths": 0.007, "birefringence_at_589_nm": 0.008, "abbe_number": 22, "onset_of_direct_absorption_at_1_per_μm_eV": 4.31, "onset_above_band_gap_eV": 0.09, "onset_of_direct_absorption_at_10_per_μm_eV": 4.53, "direct_absorption_at_589_nm_per_μm": 0, "efficiency_of_an_ideal_solar_cell_0.5_μm_thick_by_direct_absorption_percent": 0.0}, "structure": {"cell": {"a": 7.782, "c": 9.65}, "sites": [["Rb", "1a", 0, 0, 0], ["Rb", "2d", "1/3", "2/3", 0.3546], ["Ca", "1b", 0, 0, 0.5], ["Pb", "2d", "1/3", "2/3", 0.8287], ["Cl", "3e", 0.5, 0, 0], ["Cl", "6i", 0.1629, 0.8371, 0.6576]], "relaxed_in": "r²SCAN+rVV10", "starting_structure": "a calculated one from the Alexandria database"}, "ground_state": {"method": "r²SCAN+rVV10", "program": "dft", "energy_above_hull_meV_per_atom": 74, "magnetic_order": "none"}, "notes_on_the_results": {"notes": ["Every transition is moved up by 0.44 eV, which makes the least direct gap 4.22 eV, as in HSE06. That is also its band gap.", "The transition across r²SCAN+rVV10's least direct gap, at Γ, is allowed: its Kane energy 2|p|²/m is 2.15 eV, as a mean over polarisations (0.00 across c and 6.5 along c).", "Some polarisation reaches 1 per μm at 4.23 eV, and at 4.38 eV all of them do, a spread of 0.15 eV. By axis, it is first reached at 4.38 eV across c and 4.23 eV along c.", "Up to 11 eV, the mean ε₂, smoothed by 0.1 eV, has 5 peaks, of which the lowest in energy and the most prominent are 3.0 at 5.1 eV, 2.8 at 6.0 eV, 3.6 at 6.9 eV and 3.2 at 9.3 eV.", "Spin–orbit coupling, which is left out, narrows the least direct gap by 1.03 eV, and may move the onsets by as much. A solar cell's efficiency could be far from this one."]}, "run_times": {"this_property": ["HSE06 single point with band energies (15 atoms, 18 k-points, bands at 1 k-point): 26 s on 16 vCPUs (Intel Xeon).", "r²SCAN+rVV10 single point with independent-particle optics (15 atoms, 36 k-points, 156 bands, k·p interpolation between the k-points): 1.7 min on 4 vCPUs (Intel Xeon).", "r²SCAN+rVV10 single point with independent-particle optics (15 atoms, 36 k-points, 1 k-point for the optics, 46 empty bands): 45 s on 4 vCPUs (Intel Xeon).", "Together these used 17 vCPU-minutes."]}}